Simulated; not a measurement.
{"material": "amorphous SiO₂/largely crystalline HfO₂ with an oxide layer of Y, at 3.6×10¹⁴ cations/cm²", "family": "thinner and thicker dipole layers between amorphous silica and largely crystalline hafnia", "design": {"dopant": "Y", "codopant": null, "share": 50, "cations": 4}, "added_cations_1e14_per_cm2": {"Y": 3.63}, "method": "Learned potentials made this structure. NEP89 quenched the two films, and PET-MAD relaxed them, and then, with every mass set to 25 u, melted the middle of the stack at 5000 K, held it at 3200 K for 4.5 ps, cooled it to 1400 K in 9 ps and then to 100 K, and relaxed it. r²SCAN at 500 eV (PAW, Γ point, dipole correction) then relaxed it for up to 12 steps, towards 0.12 eV/Å. Atoms tagged 0 stayed where the potentials put them, and those tagged 2 moved as one body. The undoped stacks' and crystalline oxides' values were calculated beforehand in the DFT code, with the same PAW files. A threshold shift is the vacuum step of a blank, which is the same stack with a layer of HfO₂, less this stack's. The blank's layer has as many cations as this one. What HSE06 adds to the blank is taken from a blank with eight. No cell was tested for whether bonds still join the silica to the hafnia.", "check_against_measurements": "At this dose the method failed its check. With La, Al and Y, mean shifts from the blank were 0.165 V off, where predicting no shift gives 0.166, though the three came out in the measured order. From the stack with no layer, which wasn't the check's zero, they were 0.05 V off. The measured values were interpolated or scaled from other doses, and the other elements and quantities are unchecked at this one. Measured with Y alone, in other stacks: −0.14 V for 0.1 nm of its oxide, and −0.22 V for 0.7 nm (Zheng et al., IEEE Transactions on Electron Devices, 2022).", "limits": "There is no silicon channel, gate metal or fixed charge, and the layer was put at the interface by hand. The potentials have no explicit long-range electrostatics. PET-MAD's energies favour large dipoles more than r²SCAN's do, so it probably exaggerates differences between layers. The slab's free faces can set its gap. The melt's height is fixed by an assumed volume for each oxide, which the added thickness mostly repeats.", "note": "This is one small glass. Its step scatters from glass to glass by 0.6 to 1.2 V, depending on the layer, so only the mean of many is a prediction. A state's shares are as the DFT code divides it among the atoms, and another division would give other shares.", "zero_of_the_shifts": "The blank only adds HfO₂ to HfO₂, which should shift nothing, yet its vacuum step lies 0.21 ± 0.05 V from that of the stack with no layer, for an unknown cause. So the zero of these shifts is unsure by about that much, and those from the blank were mostly more negative than the measured ones. This layer's mean shift is negative from the blank and positive from the stack with no layer, so the calculation doesn't show which way it moves a threshold.", "threshold_shift_of_all_cells_V": {"mean": -0.165, "standard_error": 0.071, "cells": 128, "mean_from_the_stack_with_no_layer": 0.048}, "r2SCAN": {"vacuum_step_hafnia_less_silica_eV": -0.329, "slab_gap_eV": 3.955, "highest_filled_state_shares": {"O": 0.95, "Si": 0.0, "Hf": 0.05, "Y": 0.0}, "lowest_empty_state_shares": {"O": 0.55, "Si": 0.03, "Hf": 0.37, "Y": 0.06}, "threshold_shift_V": -1.547, "largest_force_left_eV_per_angstrom": 0.104, "dopants": {"Y": {"effective_coordination_number": 4.71, "oxygen_bond_angstrom": 2.247, "share_of_its_oxygens_on_Si": 0.5, "share_of_its_oxygens_on_Hf": 0.56}}, "Si_O_Si_bridges": 43, "oxygens_on_one_Si": 10, "O_O_bonds": 0}, "structure_from_the_learned_potentials": {"cell_angstrom": [10.5, 10.5, 28.0], "elements": "O Si Si Si O O O Si O O O Si Si O Si O Si Si Si O Si O O Si O O O Si Si O O O O O Si O O Si O O Si O O O O Si O O Si O O O O Si O Si O O O Si Si O O Si O O O O O O O O Hf O O Hf O O O O Hf O O Hf Hf O Hf O O O Hf O Hf O O O O O Hf O Hf O O O Hf O O Hf O O Hf Hf O O Hf O O O O Hf Hf O O O O Hf O Hf O O Hf O O O Hf O O O Hf O Hf O O Hf Y O O Y O O Y O O Y", "tags": "1110001111100100011011100101100111000101100000110010101100000111001000012121221112122112221111122121211122121111212222112211112222121122222211211111111111", "positions_angstrom": [[1.608, 3.036, 11.281], [3.177, 2.704, 11.029], [6.689, 6.989, 9.178], [1.159, 3.825, 6.048], [6.919, 7.622, 6.064], [6.469, 1.469, 6.285], [9.869, 4.362, 10.018], [8.27, 4.487, 10.469], [9.952, 10.172, 15.016], [7.716, 0.73, 11.191], [4.805, 9.818, 11.215], [8.874, 3.632, 6.374], [10.361, 4.846, 8.549], [6.805, 1.894, 13.849], [3.841, 4.795, 5.852], [1.033, 4.197, 7.635], [7.846, 0.888, 6.963], [7.168, 1.49, 9.832], [4.311, 0.237, 9.947], [4.77, 3.497, 5.453], [3.274, 2.298, 13.952], [10.191, 0.756, 10.31], [3.934, 2.219, 18.265], [8.081, 8.376, 6.948], [1.217, 0.791, 8.285], [8.237, 4.794, 12.05], [1.856, 8.238, 7.466], [9.284, 0.623, 11.613], [0.737, 10.299, 9.54], [8.982, 2.022, 6.667], [10.392, 9.069, 8.918], [3.929, 2.631, 12.463], [5.846, 7.542, 10.414], [3.379, 3.65, 14.79], [2.26, 1.358, 7.182], [3.602, 4.779, 7.451], [3.718, 9.927, 8.676], [9.065, 9.318, 13.976], [2.317, 4.683, 5.26], [7.568, 3.046, 10.052], [0.712, 2.78, 12.603], [7.567, 8.204, 8.507], [1.594, 2.268, 6.034], [10.159, 4.002, 5.422], [4.715, 6.122, 5.53], [6.066, 3.047, 6.336], [3.316, 7.648, 11.307], [5.576, 1.231, 9.73], [0.318, 7.854, 7.941], [0.245, 6.421, 8.715], [1.613, 9.529, 10.703], [8.157, 9.908, 6.407], [7.491, 9.474, 14.238], [4.162, 3.597, 8.394], [9.776, 1.93, 12.498], [4.833, 8.165, 11.481], [7.372, 3.883, 5.812], [3.384, 2.216, 7.995], [7.768, 0.681, 8.548], [3.17, 9.232, 7.299], [5.41, 7.195, 6.54], [3.891, 3.75, 9.992], [7.554, 5.721, 9.673], [1.944, 8.385, 11.877], [5.585, 6.609, 8.055], [2.811, 0.039, 6.406], [3.134, 1.202, 10.456], [9.612, 7.793, 6.82], [8.996, 4.578, 7.696], [4.389, 8.449, 6.608], [5.712, 3.369, 7.908], [5.481, 8.042, 12.92], [4.151, 0.166, 22.312], [9.536, 5.78, 17.706], [5.623, 0.167, 20.927], [2.68, 0.356, 18.539], [2.858, 8.923, 22.684], [8.143, 7.165, 20.732], [4.986, 5.951, 15.434], [7.067, 7.204, 16.843], [2.786, 7.171, 18.518], [8.147, 3.666, 20.734], [3.803, 5.01, 17.601], [4.151, 3.666, 22.314], [6.735, 5.419, 21.218], [6.879, 1.69, 19.106], [3.007, 5.381, 15.723], [5.618, 7.167, 20.924], [0.052, 1.916, 22.735], [0.052, 8.918, 22.737], [5.779, 1.8, 17.55], [6.857, 5.649, 19.04], [10.201, 4.799, 16.176], [9.671, 1.093, 17.774], [9.338, 8.81, 18.399], [2.898, 0.167, 20.726], [5.299, 8.915, 22.74], [0.996, 5.848, 14.899], [9.403, 3.666, 22.315], [1.755, 5.51, 19.123], [1.485, 5.421, 21.213], [6.96, 0.125, 17.047], [0.124, 4.158, 13.09], [3.919, 0.925, 14.517], [1.488, 1.918, 21.211], [0.367, 7.17, 20.922], [8.773, 5.304, 14.778], [6.738, 1.916, 21.22], [1.527, 1.952, 19.077], [1.635, 1.993, 13.708], [5.774, 8.898, 17.351], [8.356, 7.103, 18.592], [5.623, 3.667, 20.927], [4.386, 10.299, 17.677], [1.487, 8.919, 21.21], [0.372, 0.168, 20.921], [0.05, 5.418, 22.737], [5.296, 5.418, 22.74], [1.86, 0.358, 16.644], [0.074, 1.153, 16.126], [9.401, 7.167, 22.314], [8.149, 0.16, 20.734], [2.562, 7.327, 16.492], [4.72, 7.364, 18.189], [1.529, 4.043, 16.813], [8.298, 10.494, 18.642], [2.896, 3.669, 20.73], [9.406, 0.164, 22.313], [8.11, 5.419, 22.688], [8.112, 1.919, 22.689], [10.244, 6.121, 13.336], [2.856, 5.423, 22.684], [6.888, 8.88, 19.094], [9.737, 2.89, 15.545], [6.737, 8.917, 21.217], [2.892, 7.176, 20.728], [0.371, 3.669, 20.922], [2.86, 1.92, 22.683], [4.148, 7.169, 22.312], [5.3, 1.916, 22.74], [2.5, 3.669, 18.575], [1.991, 8.964, 18.981], [8.11, 8.916, 22.69], [5.789, 5.48, 17.361], [2.977, 9.348, 15.3], [9.493, 9.798, 12.469], [9.171, 7.707, 14.014], [6.667, 7.332, 14.569], [0.806, 7.225, 12.073], [5.161, 8.92, 15.402], [8.291, 3.335, 13.795], [6.249, 3.59, 16.899], [2.285, 9.026, 13.321], [5.811, 0.127, 13.538]]}, "structure_after_r2SCAN": {"cell_angstrom": [10.5, 10.5, 28.0], "elements": "O Si Si Si O O O Si O O O Si Si O Si O Si Si Si O Si O O Si O O O Si Si O O O O O Si O O Si O O Si O O O O Si O O Si O O O O Si O Si O O O Si Si O O Si O O O O O O O O Hf O O Hf O O O O Hf O O Hf Hf O Hf O O O Hf O Hf O O O O O Hf O Hf O O O Hf O O Hf O O Hf Hf O O Hf O O O O Hf Hf O O O O Hf O Hf O O Hf O O O Hf O O O Hf O Hf O O Hf Y O O Y O O Y O O Y", "tags": "1110001111100100011011100101100111000101100000110010101100000111001000012121221112122112221111122121211122121111212222112211112222121122222211211111111111", "positions_angstrom": [[1.576, 3.147, 11.235], [3.147, 2.804, 11.026], [6.669, 7.017, 9.184], [1.159, 3.825, 6.048], [6.919, 7.622, 6.064], [6.469, 1.469, 6.285], [9.843, 4.38, 10.013], [8.232, 4.508, 10.428], [9.953, 10.46, 15.055], [7.704, 0.852, 11.196], [4.811, 9.916, 11.181], [8.874, 3.632, 6.374], [10.361, 4.846, 8.549], [6.771, 2.104, 13.899], [3.841, 4.795, 5.852], [1.033, 4.197, 7.635], [7.846, 0.888, 6.963], [7.154, 1.53, 9.801], [4.293, 0.307, 9.918], [4.77, 3.497, 5.453], [3.22, 2.612, 13.97], [10.163, 0.819, 10.281], [3.894, 2.656, 18.233], [8.081, 8.376, 6.948], [1.217, 0.791, 8.285], [8.111, 4.805, 11.99], [1.856, 8.238, 7.466], [9.281, 0.807, 11.609], [0.698, 10.334, 9.533], [8.982, 2.022, 6.667], [10.392, 9.069, 8.918], [3.874, 2.842, 12.465], [5.818, 7.594, 10.4], [3.328, 3.995, 14.761], [2.26, 1.358, 7.182], [3.602, 4.779, 7.451], [3.718, 9.927, 8.676], [9.073, 9.588, 14.026], [2.317, 4.683, 5.26], [7.548, 3.088, 9.943], [0.667, 3.027, 12.569], [7.567, 8.204, 8.507], [1.594, 2.268, 6.034], [10.159, 4.002, 5.422], [4.715, 6.122, 5.53], [6.066, 3.047, 6.336], [3.336, 7.771, 11.387], [5.564, 1.282, 9.662], [0.318, 7.854, 7.941], [0.245, 6.421, 8.715], [1.64, 9.641, 10.672], [8.157, 9.908, 6.407], [7.496, 9.738, 14.259], [4.162, 3.597, 8.394], [9.752, 2.153, 12.442], [4.865, 8.283, 11.488], [7.372, 3.883, 5.812], [3.384, 2.216, 7.995], [7.768, 0.681, 8.548], [3.17, 9.232, 7.299], [5.41, 7.195, 6.54], [3.889, 3.811, 9.973], [7.549, 5.759, 9.638], [1.981, 8.574, 11.901], [5.585, 6.609, 8.055], [2.811, 0.039, 6.406], [3.153, 1.292, 10.478], [9.612, 7.793, 6.82], [8.996, 4.578, 7.696], [4.389, 8.449, 6.608], [5.712, 3.369, 7.908], [5.572, 8.218, 12.896], [4.108, 0.648, 22.272], [9.457, 6.2, 17.651], [5.58, 0.649, 20.887], [2.664, 0.827, 18.512], [2.815, 9.405, 22.644], [8.1, 7.647, 20.693], [4.939, 6.33, 15.423], [7.021, 7.618, 16.825], [2.728, 7.629, 18.487], [8.103, 4.148, 20.694], [3.765, 5.423, 17.587], [4.108, 4.148, 22.275], [6.692, 5.901, 21.178], [6.821, 2.14, 19.05], [2.966, 5.745, 15.713], [5.575, 7.649, 20.885], [0.009, 2.398, 22.695], [0.008, 9.399, 22.697], [5.733, 2.224, 17.494], [6.8, 6.104, 19.018], [10.133, 5.139, 16.181], [9.646, 1.509, 17.761], [9.279, 9.249, 18.356], [2.854, 0.649, 20.686], [5.256, 9.397, 22.7], [0.94, 6.146, 14.885], [9.36, 4.148, 22.275], [1.708, 5.977, 19.083], [1.441, 5.903, 21.173], [6.926, 0.559, 16.99], [0.102, 4.436, 12.992], [3.876, 1.258, 14.555], [1.445, 2.4, 21.172], [0.324, 7.651, 20.882], [8.717, 5.59, 14.717], [6.695, 2.398, 21.18], [1.486, 2.408, 19.038], [1.576, 2.3, 13.732], [5.738, 9.334, 17.291], [8.309, 7.549, 18.559], [5.58, 4.149, 20.888], [4.347, 10.731, 17.612], [1.444, 9.401, 21.17], [0.329, 0.65, 20.881], [0.006, 5.9, 22.698], [5.253, 5.9, 22.701], [1.831, 0.769, 16.625], [0.041, 1.496, 16.114], [9.358, 7.649, 22.274], [8.106, 0.642, 20.694], [2.489, 7.705, 16.45], [4.658, 7.816, 18.129], [1.481, 4.47, 16.811], [8.237, 10.94, 18.606], [2.852, 4.151, 20.691], [9.362, 0.646, 22.274], [8.066, 5.901, 22.648], [8.069, 2.401, 22.649], [10.227, 6.387, 13.343], [2.812, 5.904, 22.644], [6.83, 9.338, 19.044], [9.719, 3.228, 15.519], [6.693, 9.399, 21.178], [2.848, 7.658, 20.688], [0.327, 4.151, 20.882], [2.816, 2.401, 22.643], [4.105, 7.65, 22.273], [5.256, 2.398, 22.7], [2.465, 4.118, 18.574], [1.959, 9.429, 18.937], [8.066, 9.398, 22.651], [5.736, 5.905, 17.355], [2.912, 9.705, 15.312], [9.527, 10.031, 12.521], [9.199, 7.982, 14.065], [6.705, 7.591, 14.584], [0.814, 7.459, 12.09], [5.105, 9.298, 15.343], [8.23, 3.563, 13.808], [6.205, 4.023, 16.855], [2.322, 9.301, 13.299], [5.76, 0.35, 13.596]]}, "run_times": ["melt and quench of 2 cells with the learned potential PET-MAD, 64 runs (154 atoms): 2,004 to 4,438 s each on 4 vCPUs (AMD EPYC, Intel Xeon).", "r²SCAN relaxation, 128 runs (154 atoms): 98 to 738 s each on 16 vCPUs (AMD EPYC, Intel Xeon).", "HSE06 single point, 4 runs (154 atoms): 364 to 607 s each on 16 vCPUs (AMD EPYC)."]}